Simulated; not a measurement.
{"formula": "LuMnO3", "space_group": "P6_3cm", "property": "relaxed structure and ground state", "method": {"name": "rev-vdW-DF2", "program": "VASP 6.6.1", "in_general": "The crystal is relaxed with density functional theory in VASP, a plane-wave PAW code, using rev-vdW-DF2, a nonlocal van der Waals functional, with spin. DFT starts from a learned potential's guess (PET-MAD or PET-OMat) where that lies near the starting structure, and from the starting structure too where the guess goes far. A few collinear magnetic orders are tried wherever a moment survives, and the relaxation keeps the starting symmetry unless such an order lowers it. All this is at 0 K, for perfectly ordered crystals, without zero-point energy, spin–orbit coupling or a Hubbard U. VASP gives the energies, forces and stresses, and our own optimiser moves the atoms and the cell, with the stress corrected for the finite cutoff.", "caveats": ["This functional's exchange is a GGA's, which makes a magnetic insulator's gap far too narrow, or closes it. In our test rev-vdW-DF2 gave NiCl₂ 1.0 eV, where HSE06 gave 4.2."]}, "notes": ["This functional's exchange is a GGA's, which makes a magnetic insulator's gap far too narrow, or closes it. In our test rev-vdW-DF2 gave NiCl₂ 1.0 eV, where HSE06 gave 4.2."], "values": {"volume_Å3_per_atom": 11.9, "density_g_per_cm3": 7.75, "formation_energy_eV_per_atom": -2.808, "band_gap_eV": 0.6, "least_direct_gap_eV": 0.61, "magnetic_order": "antiferromagnetic", "net_spin_moment_μB_per_formula_unit": 0.0, "largest_atomic_spin_moment_μB": 3.03}, "structure": {"cell": {"a": 6.001, "c": 11.451}, "sites": [["Lu", "2a", 0, 0, 0], ["Lu", "4b", "1/3", "2/3", 0.0488], ["Mn", "6c", 0.3337, 0, 0.278], ["O", "2a", 0, 0, 0.3024], ["O", "4b", "1/3", "2/3", 0.2571], ["O", "6c", 0.3026, 0, 0.1143], ["O", "6c", 0.3633, 0, 0.4413]], "relaxed_in": "rev-vdW-DF2", "starting_structure": "a measured one from the Crystallography Open Database", "before_relaxation": {"space_group": "P6_3cm", "cell": {"a": 6.038, "c": 11.361}, "sites": [["Lu", "2a", 0, 0, 0], ["Lu", "4b", "1/3", "2/3", 0.0436], ["Mn", "6c", 0.3355, 0, 0.2747], ["O", "2a", 0, 0, 0.3024], ["O", "4b", "1/3", "2/3", 0.2549], ["O", "6c", 0.307, 0, 0.1097], ["O", "6c", 0.3614, 0, 0.4377]]}}, "measured": ["Measured at 293 K: a = 6.038 Å and c = 11.361 Å (Acta Crystallographica E, 2001; COD 2200582). The relaxed volume is 0.4% smaller. In the measured cell, the relaxed fractional coordinates put every atom within 0.04 Å of its measured place."], "notes_on_the_results": {"notes": ["Relaxed LuMnO₃: space group P6_3cm, 30 atoms in the primitive cell, 11.90 Å³ per atom, 7.75 g/cm³", "Neighbours: Lu1 and Lu2 have 7 O at 2.23 to 2.39 Å. Mn has 5 O (2 at 1.88, 2 at 2.01 and 1 at 2.02 Å) [MnO₅ trigonal bipyramid]. O1 and O2 have 3 Mn at 2.01 to 2.02 Å and 1 Lu at 2.26 to 2.39 Å. O3 and O4 have 1 Mn at 1.88 Å and 3 Lu at 2.23 to 2.28 Å. The shortest Lu–Mn distance is 3.24 Å, Mn–Mn 3.46 Å and Lu–Lu 3.46 Å.", "Formation energy: −2.808 eV per atom, from hcp Lu (space group P6_3/mmc), antiferromagnetic γ-Mn (space group I4/mmm, not its usual form) and O₂ molecules.", "Magnetism: undecided, since the lowest states are too close to rank with confidence. One has a net moment of 1.3 μB per formula unit, and the results here are for another, which is antiferromagnetic, with no net moment. Spins are opposed in 2/3 of the Mn–Mn pairs at 3.46 Å. The moments within atomic spheres, whose radii are about 0.4 of each atom's shortest bond and so grow with it, are Mn ±3.03 and ±2.91; O4 ±0.03 μB.", "This is the lowest state found from 11 collinear starts. On the structure relaxed from parallel spins, rougher runs with fewer k-points give the states these energies in meV per Mn, by the share of Mn–Mn pairs that are opposed: this order (2/3 at 3.49 Å and 28% at 6.05 Å), −86; 2/3 at 3.49 Å and 2/9 at 6.05 Å, −86; 2/3 at 3.49 Å and half at 6.05 Å, −81; 4/9 at 3.49 Å and 72% at 6.05 Å, −55; parallel, 0. With each relaxed and with the full k-points, this state lies 93 meV per Mn below parallel spins. The list leaves out further states, from −45 up. In the list, the state at 0 is a metal.", "Band gap (rev-vdW-DF2): 0.60 eV, indirect, from a point near k = (0.33, 0, 0.42) to Γ. The least direct gap is 0.61 eV, at Γ. Here k is in the reciprocal axes of the conventional cell."]}, "run_times": {"this_calculation": ["VASP, rev-vdW-DF2 single point, 19 runs (spin-polarised): from 3.0 min (30 atoms, 18 k-points, light settings) to 76 min (60 atoms, 54 k-points) on 32 vCPUs, summing to 4.6 h.", "The learned potential PET-OMat, finite-difference Hessian to precondition DFT's relaxation, 5 runs: from 12 s (30 atoms) to 20 s (60 atoms) on 4 vCPUs (AMD EPYC), summing to 80 s.", "VASP, rev-vdW-DF2 relaxation, 5 runs (spin-polarised): from 22 min (30 atoms, 75 k-points, 3 steps) to 3.5 h (60 atoms, 16 k-points, 8 steps) on 32 vCPUs, summing to 7.5 h.", "VASP, rev-vdW-DF2 single point with band energies (30 atoms, 108 k-points, bands at 246 k-points, spin-polarised): 92 min on 32 vCPUs (AMD EPYC).", "Together these used 438 vCPU-hours."]}}